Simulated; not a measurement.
{"formula": "GdY2Mg3ZnGa2", "space_group": "Amm2", "property": "orbital make-up of the electronic states", "method": {"name": "r²SCAN, with Löwdin's projections of the states", "program": "our DFT code", "known_error": "In our tests on 61 crystals, our DFT code and VASP agreed within 0.05 eV on a centre and 1 point on a share nine times in ten, but another choice of orbitals often changes a share by 10 to 60% of itself, and typically moves a centre by 0.1 eV, or by 0.3 for an early metal's d and 0.7 for a metal's p."}, "notes": ["Our DFT code projects the states on free atoms' orbitals, made orthogonal by Löwdin's method, and our own script averages over energy, so counts and shares are approximate.", "A shell's centre is the mean energy of the middle 80% of its filled states, over all its element's atoms, and its marks are the means around their 10% and 90% points. Its count includes its share of the bonds, so a formally empty shell has one too.", "In our tests against measurement (in arXiv:1505.05245 and arXiv:2007.11150), r²SCAN put the d states of Zn and Cd 1.6 to 3.2 eV too high.", "r²SCAN puts Gd's filled 4f states about 3 eV too high, and its empty ones too low.", "Energies are from the Fermi level, and states are counted down to −12 eV, or −17 for Gd 5d, Y 4d, Zn 3d, Ga 4s and Ga 4p. A shell may have gaps between its marks, so its centre is a mean and needn't be a level. Weight in a distant band can pull a mark far out, and the centre too.", "Densities of states are of both spins, and are converged to about 5%, except beside narrow peaks and in dips. Those at the Fermi level are averaged over about 0.1 eV, so beside a steep edge they take in its tail.", "The rest of the states lies in shells that aren't named, such as most elements' outer s, or in no orbital, as between the atoms. Most metals' empty p shells aren't projected on, so their neighbours' counts and shares take in part of that weight.", "The d shells of Gd and Y are wide enough to take in part of the neighbours' states, so their weight in the filled states and at the Fermi level can be too high.", "These states are calculated without spin–orbit coupling, which would split Gd 4f.", "The remaining notes are on the crystal's structure and ground state.", "r²SCAN can choose the wrong magnetic order in a metal."], "structure": {"cell": {"a": 4.387, "b": 12.705, "c": 7.301}, "sites": [["Gd", "2a", 0, 0, 0], ["Y", "4d", 0, 0.2109, 0.3672], ["Mg", "2b", 0.5, 0, 0.3347], ["Mg", "4e", 0.5, 0.1214, 0.6992], ["Zn", "2a", 0, 0, 0.576], ["Ga", "4e", 0.5, 0.1674, 0.0784]], "relaxed_in": "r²SCAN", "starting_structure": "a calculated one from the Open Quantum Materials Database"}, "values": {"filled_shells": {"Gd 5d": {"electrons_per_atom": 2.4, "centre_eV": -1.54, "lower_mark_eV": -5.1, "upper_mark_eV": -0.3}, "Gd 4f": {"electrons_per_atom": 7.0, "centre_eV": -5.33, "lower_mark_eV": -5.4, "upper_mark_eV": -5.3}, "Y 4d": {"electrons_per_atom": 2.2, "centre_eV": -1.5, "lower_mark_eV": -5.0, "upper_mark_eV": -0.3}, "Zn 3d": {"electrons_per_atom": 10.0, "centre_eV": -7.27, "lower_mark_eV": -7.3, "upper_mark_eV": -7.2}, "Ga 4s": {"electrons_per_atom": 1.3, "centre_eV": -6.1, "lower_mark_eV": -7.1, "upper_mark_eV": -3.5}, "Ga 4p": {"electrons_per_atom": 3.0, "centre_eV": -1.51, "lower_mark_eV": -3.4, "upper_mark_eV": -0.4}}, "states_at_the_fermi_level_per_eV_per_atom": 0.39, "mean_states_per_eV_per_atom_in_ranges_from_the_fermi_level": {"−1.5 to 0 eV": 0.71, "−0.3 to 0 eV": 0.49, "0 to 0.3 eV": 0.29, "0 to 1.5 eV": 0.51}, "shares_at_the_fermi_level_percent": {"Y 4d": 34, "Ga 4p": 23, "Gd 5d": 18, "Gd 4f": 1, "the rest": 24}, "states_at_the_fermi_level_per_eV_per_atom_of_its_element": {"Gd 5d": 0.62, "Gd 4f": 0.029, "Y 4d": 0.59, "Zn 3d": 0.004, "Ga 4s": 0.006, "Ga 4p": 0.41}}, "ground_state": {"method": "r²SCAN", "program": "our DFT code", "energy_above_hull_meV_per_atom": 0, "magnetic_order": "antiferromagnetic"}, "notes_on_the_results": {"notes": ["Within 1.5 eV of the Fermi level the density of states, per eV and atom and averaged over about 0.1 eV, is highest (1.19) at −0.70 eV. It stays above half of that from −1.03 to −0.28 eV. Within 1.5 eV of the Fermi level it is lowest (0.18) at +0.40 eV."]}, "run_times": {"this_property": ["Our DFT code, r²SCAN single point with density of states (18 atoms, 120 k-points, 810-point k-mesh for the density of states, spin-polarised): 10 min on 16 vCPUs (Intel Xeon)."]}}